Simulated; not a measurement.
{"formula": "BaIr4Ge6", "space_group": "Fmm2", "property": "electric field gradients and quadrupole couplings", "method": {"name": "r²SCAN", "program": "dft", "known_error": "These runs use's own PAW data, which differ from the ground state's."}, "notes": ["The gradients are for atoms at rest. Vzz is the tensor's principal value of largest size. A coupling is the size of eQVzz/h, for the isotope's tabulated quadrupole moment Q (Stone, IAEA, INDC(NDS)-0833, 2021). A site's number counts its element's sites in the structure's order.", "Spin–orbit coupling is left out, which can move the gradients at and beside Ir. In our tests it moved some heavy elements' by next to nothing, and Bi's in Bi₂Se₃ by over half."], "caution": "Some of these results are doubtful; see the notes after them.", "structure": {"cell": {"a": 9.22, "b": 9.957, "c": 8.94}, "sites": [["Ba", "4a", 0, 0, 0], ["Ir", "8c", 0, 0.1801, 0.4172], ["Ir", "8d", 0.1648, 0, 0.5996], ["Ge", "8b", 0.25, 0.25, 0.0016], ["Ge", "8c", 0, 0.1793, 0.6998], ["Ge", "8d", 0.1693, 0, 0.3145]], "relaxed_in": "r²SCAN", "starting_structure": "a calculated one from the Alexandria database"}, "values": {"sites": {"Ba": {"Vzz_1e21_V_per_m2": 14.6, "asymmetry": 0.04, "isotope": "137Ba", "quadrupole_coupling_size_MHz": 83.5, "highest_NQR_line_MHz": 41.8}, "Ir1": {"Vzz_1e21_V_per_m2": 12.0, "asymmetry": 0.48, "Vzz_axis": "along a", "isotope": "191Ir", "quadrupole_coupling_size_MHz": 238, "highest_NQR_line_MHz": 123}, "Ir2": {"Vzz_1e21_V_per_m2": 13.1, "asymmetry": 0.47, "Vzz_axis": "along b", "isotope": "191Ir", "quadrupole_coupling_size_MHz": 258, "highest_NQR_line_MHz": 134}, "Ge1": {"Vzz_1e21_V_per_m2": 17.5, "asymmetry": 0.73, "isotope": "73Ge", "quadrupole_coupling_size_MHz": 82.8, "highest_NQR_line_MHz": 13.2}, "Ge2": {"Vzz_1e21_V_per_m2": -17.1, "asymmetry": 0.55, "isotope": "73Ge", "quadrupole_coupling_size_MHz": 81.2, "highest_NQR_line_MHz": 13.2}, "Ge3": {"Vzz_1e21_V_per_m2": -13.1, "asymmetry": 0.4, "isotope": "73Ge", "quadrupole_coupling_size_MHz": 62.3, "highest_NQR_line_MHz": 10.3}}}, "ground_state": {"method": "r²SCAN", "program": "dft", "energy_above_hull_meV_per_atom": 58, "magnetic_order": "none"}, "notes_on_the_results": {"notes": ["By Löwdin's projections in the DFT code, Ir1's d orbitals hold 8.04 electrons, and dxy + dx²−y² − (dxz + dyz)/2 − dz² is +0.10, with z along the axis of Vzz; Ir2's d orbitals hold 8.05 electrons, and dxy + dx²−y² − (dxz + dyz)/2 − dz² is +0.10, with z along the axis of Vzz. These counts move charge from anions to cations, so they compare only between sites with like neighbours, and to about 0.03 electron. A positive imbalance makes Vzz more positive, but uneven p orbitals, which aren't counted, often outweigh it.", "The gradient at Ir1 and Ir2 is less sure than the known error says.", "At Ba, Ge1, Ge2 and Ge3, a coarser mesh of k-points may change the gradient by up to a quarter, or by 0.04 × 10²¹ V/m² where it is small."]}, "run_times": {"this_property": ["r²SCAN single point with electric field gradients (11 atoms, 10×10×10 k-mesh): 50 s on 4 vCPUs (Intel Xeon).", "r²SCAN single point with electric field gradients on a coarser k-mesh as a check (11 atoms, 432 k-points): 76 s on 4 vCPUs (Intel Xeon).", "r²SCAN single point (11 atoms, 432 k-points): 1.7 min on 4 vCPUs (Intel Xeon).", "Together these used 15 vCPU-minutes."]}}